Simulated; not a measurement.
{"formula": "YMnCoC2", "space_group": "I-4m2", "property": "magnetic ground state among collinear orders", "method": {"name": "r²SCAN", "program": "dft", "known_error": "On metals of V to Ni other than oxides and halides in our tests, it told rightly whether a magnet has a net moment or is an antiferromagnet in 82 of 96, made strong magnets' net moments 14% too large on average, and gave moments to 13 of 22 that have no magnetic order. Its competing phases and elements may have used any of our builds. Put on one zero, their energies agreed within 0.13 meV per atom in nine of ten, but about one magnetic run in fifty ended in another state."}, "notes": ["The moments are spins alone, and a site's is that within a sphere whose radius is about 0.4 of its atom's shortest bond.", "r²SCAN puts the magnetic metals Cr, Fe and Co too low in energy beside many of their compounds, so one that has been made can seem unstable, most of all where that element is among its competing phases.", "Plain r²SCAN's moments in the antiferromagnetic metals that we tested were about right where the measured ones are large, but 1 to 2 μB too high where those are about 2 μB or less. Plain r²SCAN also gives moments, small or large, to many metals that have no magnetic order."], "caution": "Some of these results are doubtful; see the notes after them.", "values": {"magnetic_order": "antiferromagnetic", "kind_of_order_is_decided_in_this_method": true, "net_moment_μB_per_formula_unit": 0.0, "site_moments_μB": {"Mn": [1.08, -1.08], "Co": [0.29, -0.29], "C": [0.05, -0.05]}, "list_of_orders": [{"order": "the ground state's order (spins opposed in none of the Mn–Mn pairs at 3.43 Å and all at 5.43 Å)", "energy_meV_per_magnetic_atom": -7.7}, {"order": "parallel spins on Mn with Co opposed", "energy_meV_per_magnetic_atom": 0}, {"order": "spins opposed in 1/4 of the Mn–Mn pairs at 3.43 Å and 1/4 at 5.43 Å", "energy_meV_per_magnetic_atom": 14.6}, {"order": "spins opposed in half of the Mn–Mn pairs at 3.43 Å and half at 5.43 Å (0.9 μB on Mn)", "energy_meV_per_magnetic_atom": 17.3}]}, "structure": {"cell": {"a": 3.431, "c": 9.714}, "sites": [["Y", "2a", 0, 0, 0], ["Mn", "2c", 0, 0.5, 0.25], ["Co", "2d", 0, 0.5, 0.75], ["C", "4e", 0, 0, 0.3426]], "relaxed_in": "r²SCAN", "starting_structure": "a guess, made by putting other elements into a known structure and scaling its cell"}, "ground_state": {"method": "r²SCAN", "program": "dft", "energy_above_hull_meV_per_atom": 202}, "notes_on_the_results": {"notes": ["By their coarse meshes of k-points, the list's energies can be several meV off.", "Spins are parallel out to 4.85 Å, and opposed in all of the Mn–Mn pairs at 5.43 Å and in none at 6.86 Å. The spins form alternating (001) layers, 4.9 Å apart.", "This is the lowest state found from 11 collinear starts. The list's distances and energies, per Mn, are from rougher runs with fewer k-points, on the structure relaxed from parallel spins. With the full k-points, and relaxed only where that promised a gain, this state lies 6.6 meV per Mn below the state whose large Mn spins are parallel. Relaxing this order promised next to no gain, so its structure is the one to which the parallel start relaxed. The list leaves out further states, from +27 up."]}}